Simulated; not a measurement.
{"formula": "Tl2SbCl5", "space_group": "C2", "property": "relaxed structure and formation energy", "method": {"name": "r²SCAN+rVV10", "program": "our DFT code"}, "notes": ["The values with spin–orbit coupling rest on a further run, with no atom moved. All the others leave it out. In our tests on six compounds, our DFT code and VASP differed by 0.01 eV per atom on average in the coupling's effect on the formation energy.", "The hull is built from a list of measured and predicted phases of these elements, in the same method. Most of those were relaxed by a learned potential and then loosely by DFT, which in a few left the potential's cell as it was.", "Without spin–orbit coupling, which lowers free atoms of Tl, Pb, Bi and Po, the cohesive energy is too high.", "A label such as Cl1 counts that element's sites, in the structure's order.", "The formation energy is relative to hcp Tl, rhombohedral Sb and Cl₂ molecules.", "Without spin–orbit coupling, the gap in r²SCAN+rVV10 of a halide of Tl or Pb is typically about 10% too narrow."], "structure": {"cell": {"a": 12.247, "b": 5.737, "c": 8.77, "beta": 116.36}, "sites": [["Tl", "4c", 0.2189, 0, 0.7205], ["Sb", "2a", 0, 0.9749, 0], ["Cl", "2a", 0, 0.3981, 0], ["Cl", "4c", 0.0411, -0.0061, 0.319], ["Cl", "4c", 0.2377, 0.0023, 0.1094]], "relaxed_in": "r²SCAN+rVV10", "before_relaxation": {"source": "a calculated one from the Alexandria database", "space_group": "C2", "cell": {"a": 13.983, "b": 5.968, "c": 9.034, "beta": 121.24}, "sites": [["Tl", "4c", 0.1973, 0, 0.7374], ["Sb", "2a", 0, 0.9984, 0], ["Cl", "2a", 0, 0.4074, 0], ["Cl", "4c", 0.0424, 0.0022, 0.321], ["Cl", "4c", 0.2187, 0.0018, 0.1179]]}}, "values": {"formation_energy_eV_per_atom": -1.108, "energy_above_hull_meV_per_atom": 73, "cohesive_energy_eV_per_atom": 2.87, "band_gap_eV": 2.49, "gap_is_direct": false, "least_direct_gap_eV": 2.55, "density_g_per_cm3": 4.26, "volume_Å3_per_atom": 34.51, "magnetic_order": "none", "formation_energy_with_spin_orbit_eV_per_atom": -1.057, "band_gap_with_spin_orbit_eV": 2.43, "least_direct_gap_with_spin_orbit_eV": 2.49, "dimensions_of_bonding": 3, "is_polar": true, "nearest_neighbours_Å": {"Sb–Cl": 2.43, "Tl–Cl": 3.05}, "neighbours": {"Tl": "6 Cl at 3.05 to 3.32 Å", "Sb": "6 Cl (5 at 2.43 to 2.63 and 1 at 3.31 Å) [SbCl₅ square pyramid]", "Cl1": "2 Sb at 2.43 and 3.31 Å and 2 Tl at 3.27 Å", "Cl2": "1 Sb at 2.62 Å and 2 Tl at 3.05 and 3.21 Å", "Cl3": "1 Sb at 2.63 Å and 3 Tl (1 at 3.16, 1 at 3.18 and 1 at 3.32 Å)"}, "lowest_mixture_of_other_formulas": [{"formula": "Tl3SbCl6", "space_group": "P4_2/m", "share_of_atoms": 0.75, "formation_energy_eV_per_atom": -1.183, "structure_is_by_analogy": true}, {"formula": "TlSb2Cl7", "space_group": "P-1", "share_of_atoms": 0.25, "formation_energy_eV_per_atom": -1.129, "structure_is_by_analogy": true}], "energy_above_that_mixture_meV_per_atom": 62}, "notes_on_the_results": {"notes": ["DFT reaches this structure both by itself and after a learned potential has taken the relaxation's first steps. No distortion of lower symmetry was looked for, except any that an order of spins or orbitals brings, so the crystal may be unstable against one.", "Through its 6 Cl, Tl shares edges with 3 Tl and 3 Sb, and corners with 3 Tl (Tl–Cl–Tl 130 to 159°) and 1 Sb. Through its 6 Cl, Sb shares edges with 6 Tl, and corners with 2 Tl and 2 Sb (Sb–Cl–Sb 180°).", "The crystal lies 73 meV per atom above another structure of this formula, one built by analogy with a form of K₂SbCl₅, in space group P2_1/c. That structure has a formation energy of −1.181 eV per atom and 28.5 Å³ per atom, and is listed with 32 atoms in its primitive cell. On its own mesh of k-points, that structure's gap is 3.3 eV in r²SCAN+rVV10.", "No moments survive from a start with parallel spins.", "The band gap is indirect, from a point near k = (0.05, 0.47, −0.5) to a point near k = (0, 0.5, 0). The least direct gap lies at the zone-boundary point k = (0.5, 0.5, −0.5). Here k is in the reciprocal axes of the conventional cell."], "on_the_method": {"known_error": "On compounds with a large volume per atom in our tests, it missed measured formation enthalpies by 0.06 eV per atom and volumes by 1.7% on average. Its competing phases and elements may have used any of our builds. Put on one zero, their energies agreed within 0.13 meV per atom in nine of ten, but about one magnetic run in fifty ended in another state."}}, "run_times": {"relaxation_and_ground_state": ["The learned potential PET-MAD, first guess at the structure, which DFT may not use (8 atoms): 13 s on 4 vCPUs (AMD EPYC).", "Our DFT code, r²SCAN+rVV10 single point, 3 runs (8 atoms): from 13 s (30 k-points) to 30 s (36 k-points, spin-polarised) on 4 vCPUs (Intel Xeon), summing to 69 s.", "Our DFT code, r²SCAN+rVV10 relaxation, 3 runs (8 atoms): from 18 s (30 k-points, 5 steps) to 43 s (36 k-points, 10 steps) on 4 vCPUs (Intel Xeon), summing to 92 s.", "Our DFT code, r²SCAN+rVV10 relaxation (8 atoms, 180 k-points, 2 steps): 5 s on 16 vCPUs (AMD EPYC).", "Our DFT code, r²SCAN+rVV10 single point with band energies (8 atoms, 36 k-points, bands at 79 k-points): 9 s on 16 vCPUs (Intel Xeon).", "Our DFT code, r²SCAN+rVV10 single point with band energies, 2 runs (8 atoms, 36 k-points): 13 s (bands at 31 k-points) and 16 s (bands at 15 k-points) on 4 vCPUs (Intel Xeon).", "Our DFT code, r²SCAN+rVV10+SOC single point with band energies (8 atoms, 30 k-points, bands at 12 k-points): 12 s on 16 vCPUs (Intel Xeon).", "Together these used 20 vCPU-minutes."]}}